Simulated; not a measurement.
{"formula": "FeNiPd4", "space_group": "C2/m", "property": "orbital make-up of the electronic states", "method": {"name": "r²SCAN, with Löwdin's projections of the states", "program": "our DFT code", "known_error": "In our tests on 61 crystals, our DFT code and VASP agreed within 0.05 eV on a centre and 1 point on a share nine times in ten, but another choice of orbitals often changes a share by 10 to 60% of itself, and typically moves a centre by 0.1 eV, or by 0.3 for an early metal's d and 0.7 for a metal's p."}, "notes": ["Our DFT code projects the states on free atoms' orbitals, made orthogonal by Löwdin's method, and our own script averages over energy, so counts and shares are approximate.", "A shell's centre is the mean energy of the middle 80% of its filled states, over all its element's atoms, and its marks are the means around their 10% and 90% points. Its count includes its share of the bonds, so a formally empty shell has one too.", "Energies are from the Fermi level, and states are counted down to −12 eV. A shell may have gaps between its marks, so its centre is a mean and needn't be a level. Weight in a distant band can pull a mark far out, and the centre too.", "Densities of states are of both spins, and are converged to about 5%, except beside narrow peaks and in dips. Those at the Fermi level are averaged over about 0.1 eV, so beside a steep edge they take in its tail.", "The rest of the states lies in shells that aren't named, such as most elements' outer s, or in no orbital, as between the atoms. Most metals' empty p shells aren't projected on, so their neighbours' counts and shares take in part of that weight.", "The remaining notes are on the crystal's structure and ground state.", "r²SCAN puts the magnetic metals Cr, Fe and Co too low in energy beside many of their compounds, so one that has been made can seem unstable, most of all where that element is among its competing phases.", "r²SCAN can give a metal moments that are too large, or that the real one lacks, and can choose the wrong order."], "caution": "The crystal's structure or ground state is in some doubt; see the notes after the results.", "values": {"filled_shells": {"Fe 3d": {"electrons_per_atom": 6.4, "centre_eV": -3.77, "lower_mark_eV": -5.5, "upper_mark_eV": -1.2}, "Ni 3d": {"electrons_per_atom": 8.7, "centre_eV": -2.17, "lower_mark_eV": -4.1, "upper_mark_eV": -0.8}, "Pd 4d": {"electrons_per_atom": 9.3, "centre_eV": -3.0, "lower_mark_eV": -5.1, "upper_mark_eV": -1.0}}, "states_at_the_fermi_level_per_eV_per_atom": 0.77, "mean_states_per_eV_per_atom_in_ranges_from_the_fermi_level": {"−1.5 to 0 eV": 1.27, "−0.3 to 0 eV": 0.73, "0 to 0.3 eV": 0.78, "0 to 1.5 eV": 0.73}, "shares_at_the_fermi_level_percent": {"Pd 4d": 46, "Ni 3d": 23, "Fe 3d": 16, "the rest": 14}, "states_at_the_fermi_level_per_eV_per_atom_of_its_element": {"Fe 3d": 0.73, "Ni 3d": 1.07, "Pd 4d": 0.54}}, "structure": {"cell": {"a": 13.727, "b": 2.728, "c": 4.759, "beta": 109.88}, "sites": [["Fe", "2a", 0, 0, 0], ["Ni", "2d", 0, 0.5, 0.5], ["Pd", "4i", 0.1591, 0, 0.8276], ["Pd", "4i", 0.3411, 0, 0.6712]], "relaxed_in": "r²SCAN", "starting_structure": "a calculated one from the Alexandria database"}, "ground_state": {"method": "r²SCAN", "program": "our DFT code", "energy_above_hull_meV_per_atom": 60, "magnetic_order": "ferromagnetic", "kind_of_order_is_decided_in_this_method": false}, "notes_on_the_results": {"notes": ["Within 1.5 eV of the Fermi level the density of states, per eV and atom and averaged over about 0.1 eV, is highest (2.04) at the lower end of that range. Within 1.5 eV of the Fermi level it is lowest (0.42) at +1.35 eV.", "The remaining notes are on the crystal's structure and ground state.", "The crystal lies 60 meV per atom above another structure of this formula, one built by analogy with a form of NiPd₄Al, in space group Cmmm.", "The magnetic order is undecided, since the lowest states are too close to rank with confidence."]}, "run_times": {"this_property": ["Our DFT code, r²SCAN single point with density of states (6 atoms, 1,352 k-points, 8,640-point k-mesh for the density of states, spin-polarised): 2.9 min on 16 vCPUs (AMD EPYC)."]}}